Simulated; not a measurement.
{"title": "Selective deposition: the packing of a layer of toluidine [p-toluidine] on amorphous SiO₂ with 4.1 OH per nm²", "series": [{"series": "Selective deposition: a layer of toluidine [p-toluidine] on each surface", "what_changes": "the surface"}, {"series": "Selective deposition: a layer of each inhibitor on amorphous SiO₂ with 4.1 OH per nm²", "what_changes": "the inhibitor"}], "layer": "a layer of C₇H₈N from toluidine, held by N–Si bonds, in place of some of the face's OH", "equation": "toluidine + OH* → C₇H₈N* + H₂O", "notation": "A star marks what is bound to the surface.", "method": {"slab": "The slab was cut from a glass that the learned potential PET-MAD-S 1.6 quenched from the melt, and that r²SCAN+rVV10 relaxed to zero stress. Its lower part is held, and the cut bonds there are capped with H or OH. That potential chose which silanols to condense, and annealed the top, and r²SCAN+rVV10 then chose among several forms. For this record DFT relaxed all but the 34 held atoms of the slab's 101 (Si₂₉H₁₂O₆₀), in a periodic cell of 12.05 by 12.04 Å at 91° (1.45 nm²) that is 30 Å high.", "dft": "Plane-wave PAW DFT, with a cutoff of 540 eV (around which the plane waves fade out), the Γ point alone, Gaussian smearing of 0.01 eV and a dipole correction. Each gas is one molecule in a box, at the same cutoff. Structures were converged on r²SCAN+rVV10's own forces, nearly always to 0.04 eV/Å, and to 0.1 unless a doubt says otherwise, by our optimiser, in which a learned potential only chooses the next point. Each energy is then a single point with a search for lower electronic states, magnetic ones included. The values in HSE06-D3(BJ), optB88-vdW, rev-vdW-DF2 and ωB97M-V are such single points on r²SCAN+rVV10's structures, and not those methods' own minima or saddles.", "form": "Its form is the product of a first reaction on the clean face: condensation of its N–H with the face's O–H group.", "search": "Molecules were added one at a time, from 476 starts in all, which the potential PET-MAD (PET-MAD-S 1.6, learned from r²SCAN without spin), with D3(BJ) added, relaxed and ranked. In that search each took the lowest site that was left, and the earlier ones kept theirs, though DFT may have preferred other sites at each coverage. The best were also annealed from 450 K with a second learned potential. At each listed coverage DFT took a few steps from the best few of each search, and relaxed the lowest. A lower packing may exist."}, "known_errors": ["This method's transition states missed our check against measurements: r²SCAN+rVV10 put 18 of 19, mostly of small molecules on silicon and metals, lower against the gas than experiments do, and was off by 0.38 eV on average (76% of their mean size, or 3.7 decades in a rate at 250 °C), and rev-vdW-DF2 by 0.30 eV (59%). A second check judged r²SCAN+rVV10's mean errors by pass marks that we fixed beforehand. Its measurements are mostly of small molecules, and its desorptions mostly of weakly bound ones, near 200 K. The 55 free-energy barriers to desorption from metals were 22% off, mostly too high, which passes, but is no better than guessing one value for all (rev-vdW-DF2 was 30% off, mostly too low, and misses). Without Au and Ag r²SCAN+rVV10's error is 32%, which would miss. The 31 on bare oxides and graphite were 18% off, which passes (rev-vdW-DF2 was 29% off, and misses). The 20 prefactors of desorption were 1.5 decades off, mostly too high, which only just passes, but is no better than guessing one value for all. The 16 free-energy barriers to a first reaction on metals were 26% off, mostly too low, which misses (rev-vdW-DF2 was 26% off, mostly too low, and misses). The 14 free-energy barriers to a layer's decomposition on metals were 51% off, mostly too high, which misses, and is no better than guessing one value for all (rev-vdW-DF2 was 50% off, and misses). The worst was four times too high, in a perfect layer that left its fragments no free site, and 3 more layers gave no value. The 10 chances that a precursor reacts at a collision were 4.2 decades off, too high in 8, which misses, and is no better than guessing one value for all (rev-vdW-DF2 was 4.0 decades off, too high in 8, and misses). About half of those references are our estimates from the dose that saturates a face, whereas the calculation is for its best site. The 12 chances that H₂ or CH₄ reacts at a collision with a metal were 1.6 decades off, too high in 12, which passes (rev-vdW-DF2 was 1.0 decades off, too high in 10, and passes). The 43 full layers' densities were 27% off, which misses. On metals the outcome was right for 42 of 43 molecules that react on heating, and 18 of 27 that leave whole, which misses. Another 5 of its slowest cases hadn't ended. No rate was checked for a precursor of Mo, Ru or Hf, on a native oxide, or for any precursor on a layer.", "Of 30 random early layers that were searched again, twice as hard and from another seed, 28 (nine on conductors) were compared in r²SCAN+rVV10, as the other two had since been given another form. The full layer's count changed in 10 (36%), by one molecule in seven and by two in three, so its density is rough. At the same coverage the mean energy of adding moved by 0.05 eV on average (4% of its mean size), either way. The first molecule's moved by over 0.1 eV in five, and by 0.69 eV (32%) at most.", "This is one patch of 1.5 nm² of one glass, whose sites differ from each other and from other patches'. It has strained small rings, and hollows about 5 Å deep.", "Every molecule takes one form, that of the first on the clean face, and counts only if it lies about as close to the face as that. Later reactions, such as further bonds to the face or cross-links, are left out, as are the barriers to adding each molecule. The cell holds a whole number of molecules, so the density comes in steps of 0.69 per nm². A real layer has disorder and gaps that so small a cell can't show.", "Energies are electronic ones, extrapolated to no smearing, with no zero-point, thermal or entropy terms and no spin–orbit coupling. They hold for this slab and coverage, and the slab's size wasn't varied for this case.", "These are calculated steps on ideal slabs, and no forecast of whether or where a film grows, even where the methods agree. A rule that we built on such steps called 22 of 50 published cases of selective deposition rightly (44%), where always saying “no selectivity” gets 25.", "The SiO₂ slab isn't in its lowest form. The values here count from the slab as it was prepared, unless they say otherwise."], "coverages": {"about": "An energy of adding is the equation's, for each molecule that was added since the row before, and is negative where that is favourable. Heights are those of each molecule's top atom above the clean face's four highest heavy atoms. The hidden share and the widest opening (a circle's diameter) are of the molecules' van der Waals spheres, seen from straight above. The spacing is the mean distance to the nearest molecule's foot. Charges are Bader's, for each molecule's largest fragment. All but the energies are r²SCAN+rVV10's.", "in_order": [{"molecules": 0, "per_nm2": 0.0, "protons_on_the_face": {"O–H": 6}, "dipole_e_Å": -0.49, "levels_from_the_vacuum_eV": {"highest_filled": -8.16, "lowest_empty": -1.93}}, {"molecules": 1, "per_nm2": 0.7, "energy_of_adding_eV": {"r²SCAN+rVV10": 0.06, "rev-vdW-DF2": 0.05, "optB88-vdW": -0.11, "HSE06-D3(BJ)": -0.11, "ωB97M-V": -0.03}, "bonds_to_the_face": {"N–Si": {"for_each_molecule": 1.0, "mean_Å": 1.71}}, "heights_Å": [2.1], "spacing_Å": 12.0, "hidden_share": 0.26, "widest_opening_Å": 8.4, "charge_e": -0.76, "protons_on_the_face": {"O–H": 5}, "dipole_e_Å": -0.46, "levels_from_the_vacuum_eV": {"highest_filled": -5.72, "lowest_empty": -1.85}}, {"molecules": 2, "per_nm2": 1.4, "bonds_to_the_face": {"N–Si": {"for_each_molecule": 1.0, "mean_Å": 1.7}}, "hydrogen_bonds": {"its N–H to the face's O": {"for_each_molecule": 0.5, "mean_Å": 2.23}}, "heights_Å": [2.2, 3.5], "spacing_Å": 6.9, "hidden_share": 0.48, "widest_opening_Å": 5.1, "charge_e": -0.77, "protons_on_the_face": {"O–H": 4}, "dipole_e_Å": -0.25, "levels_from_the_vacuum_eV": {"highest_filled": -5.13, "lowest_empty": -1.57}}, {"molecules": 3, "per_nm2": 2.1, "bonds_to_the_face": {"N–Si": {"for_each_molecule": 1.0, "mean_Å": 1.7}}, "hydrogen_bonds": {"its N–H to the face's O": {"for_each_molecule": 0.3, "mean_Å": 2.19}}, "heights_Å": [2.2, 3.5, 4.9], "spacing_Å": 3.7, "hidden_share": 0.63, "widest_opening_Å": 4.2, "charge_e": -0.78, "protons_on_the_face": {"O–H": 3}, "dipole_e_Å": -0.07, "levels_from_the_vacuum_eV": {"highest_filled": -4.96, "lowest_empty": -1.34}}, {"molecules": 4, "per_nm2": 2.8, "bonds_to_the_face": {"N–Si": {"for_each_molecule": 1.0, "mean_Å": 1.7}}, "hydrogen_bonds": {"its N–H to the face's O": {"for_each_molecule": 0.2, "mean_Å": 2.15}}, "heights_Å": [2.7, 3.5, 5.1, 5.7], "spacing_Å": 3.8, "hidden_share": 0.75, "widest_opening_Å": 4.2, "charge_e": -0.78, "protons_on_the_face": {"O–H": 2}, "dipole_e_Å": 0.07, "levels_from_the_vacuum_eV": {"highest_filled": -4.85, "lowest_empty": -1.15}}, {"molecules": 5, "per_nm2": 3.4, "is": "the full layer", "bonds_to_the_face": {"N–Si": {"for_each_molecule": 1.0, "mean_Å": 1.7}}, "hydrogen_bonds": {"the face's O–H to its N": {"for_each_molecule": 0.2, "mean_Å": 1.83}, "its N–H to the face's O": {"for_each_molecule": 0.2, "mean_Å": 2.17}}, "heights_Å": [2.8, 3.4, 5.2, 6.1, 6.5], "spacing_Å": 3.9, "hidden_share": 0.85, "widest_opening_Å": 3.5, "charge_e": -0.78, "protons_on_the_face": {"O–H": 1}, "dipole_e_Å": 0.07, "levels_from_the_vacuum_eV": {"highest_filled": -4.84, "lowest_empty": -1.2}}, {"molecules": 6, "per_nm2": 4.1, "is": "one more than the full layer", "bonds_to_the_face": {"N–Si": {"for_each_molecule": 1.0, "mean_Å": 1.7}}, "hydrogen_bonds": {"its N–H to the face's O": {"for_each_molecule": 0.2, "mean_Å": 2.22}}, "heights_Å": [1.6, 3.6, 5.0, 5.7, 6.1, 6.4], "spacing_Å": 3.2, "hidden_share": 0.95, "widest_opening_Å": 1.1, "charge_e": -0.79, "dipole_e_Å": -0.03, "levels_from_the_vacuum_eV": {"highest_filled": -4.76, "lowest_empty": -1.25}}]}, "full_layer": {"criterion": "By our own criterion the layer is full once further molecules would each gain over 0.5 eV less than the first, on average. That is the least limit that we use.", "molecules": 5, "per_nm2": 3.4, "count_by_each_method_among_the_listed_coverages": {"r²SCAN+rVV10": 5, "rev-vdW-DF2": 5, "optB88-vdW": 5, "HSE06-D3(BJ)": 5, "ωB97M-V": 5}}, "values": [{"quantity": "the energy of adding the first molecule", "eV": {"r²SCAN+rVV10": 0.06, "rev-vdW-DF2": 0.05, "optB88-vdW": -0.11, "HSE06-D3(BJ)": -0.11, "ωB97M-V": -0.03}, "agreement": "The slab's 5 methods with dispersion disagree on the sign, and span 0.17 eV, or 283% of r²SCAN+rVV10's value."}, {"quantity": "the mean energy of adding a molecule, up to the full layer", "eV": {"r²SCAN+rVV10": 0.14, "rev-vdW-DF2": 0.12, "optB88-vdW": -0.05, "HSE06-D3(BJ)": -0.01, "ωB97M-V": 0.01}, "agreement": "The slab's 5 methods with dispersion disagree on the sign, and span 0.19 eV, or 136% of r²SCAN+rVV10's value."}], "structure": {"about": "The full layer as r²SCAN+rVV10 relaxed it, in Å, without the hydrogens on carbon. The vacuum lies along +z.", "cell_in_the_plane": [[12.05, 0.0], [-0.18, 12.04]], "molecules": ["C 2.39 4.27 17.49; C 3.60 4.96 16.94; C 4.12 4.67 15.68; C 5.30 5.25 15.22; C 6.02 6.13 16.03; N 7.26 6.62 15.66; C 5.47 6.48 17.27; C 4.28 5.90 17.71; H 7.61 7.35 16.27", "C 8.65 9.01 20.32; C 8.29 9.35 18.90; C 6.97 9.65 18.55; C 6.61 9.94 17.24; C 7.58 9.95 16.23; N 7.23 10.24 14.90; C 8.90 9.66 16.57; C 9.24 9.36 17.88; H 7.98 10.07 14.24", "C 10.07 4.88 21.38; C 10.49 4.98 19.94; C 10.93 6.17 19.39; C 11.29 6.27 18.05; C 11.22 5.16 17.22; N 11.59 5.22 15.87; C 10.78 3.95 17.76; C 10.43 3.86 19.10; H 11.47 4.33 15.41", "C 7.79 1.47 21.76; C 7.62 1.80 20.31; C 8.04 0.93 19.31; C 7.90 1.24 17.96; C 7.34 2.46 17.57; N 7.21 2.84 16.22; C 6.91 3.34 18.57; C 7.03 3.01 19.90; H 6.53 3.60 16.12", "C 16.32 0.59 17.99; C 14.92 0.60 17.46; C 14.64 0.99 16.15; C 13.34 1.07 15.67; C 12.27 0.73 16.50; N 10.94 0.84 16.05; C 12.53 0.32 17.81; C 13.84 0.26 18.27; H 10.27 0.80 16.81"], "atoms_of_the_face_that_they_are_bonded_to": "Si 5.94 11.21 14.38; Si 10.25 0.68 14.51; Si 8.43 5.97 14.60; Si 7.30 1.82 14.84; Si 11.25 6.55 14.85"}, "notes_on_the_results": {"doubts": ["By r²SCAN+rVV10 this form wouldn't be taken up in 100 s at 100 Pa and then stay for a second, between 100 and 300 °C, so the layer may not form.", "At 200 °C, with the inhibitor at 100 Pa and what it gives off at 0.1 Pa, this layer's free energy is about 0.4 eV a cell above that of a layer of 1 molecule, by r²SCAN+rVV10 and a lone molecule's thermal terms. So it would fill only with more of the inhibitor, or less of that gas."]}, "run_times": ["search for a layer's packing with the learned potential PET-MAD and D3(BJ), 7 runs (117 to 213 atoms): 2 to 875 s each on 32 vCPUs (AMD EPYC, Intel Xeon).", "r²SCAN+rVV10 relaxation, with the learned potential PET-MAD choosing the steps, 3 runs (101 to 157 atoms): 21 to 113 s each on 16 vCPUs (AMD EPYC).", "r²SCAN+rVV10 single point, with a search for lower electronic states, 9 runs (101 to 185 atoms): 67 to 418 s each on 16 vCPUs (AMD EPYC, Intel Xeon).", "anneals by molecular dynamics, and relaxations with a learned potential, and not DFT, 6 runs (115 to 185 atoms): 67 to 115 s each on one shared H100.", "r²SCAN+rVV10 start of a relaxation, with the learned potential PET-MAD choosing the steps, 30 runs (115 to 185 atoms): 29 to 307 s each on 16 vCPUs (AMD EPYC, Intel Xeon).", "r²SCAN+rVV10 relaxation of a molecule in the DFT code, with the learned potential PET-MAD choosing the steps, 2 runs (3 to 17 atoms): 22 to 45 s each on 8 vCPUs (Intel Xeon).", "r²SCAN+rVV10 single point of a molecule in the DFT code, with a search for lower electronic states, 2 runs (3 to 17 atoms): 26 to 77 s each on 8 vCPUs (Intel Xeon).", "search for a layer's weakest molecule with the learned potential PET-MAD and D3(BJ) (181 atoms): 125 s on 16 vCPUs (AMD EPYC).", "rev-vdW-DF2 single point, with a search for lower electronic states, 8 runs (101 to 185 atoms): 34 to 175 s each on 16 vCPUs (AMD EPYC, Intel Xeon).", "optB88-vdW single point, with a search for lower electronic states, 8 runs (101 to 185 atoms): 57 to 179 s each on 16 vCPUs (AMD EPYC, Intel Xeon).", "HSE06-D3(BJ) single point, with a search for lower electronic states (101 atoms): 19 s on one H200.", "ωB97M-V single point, with a search for lower electronic states (101 atoms): 29 s on one H200.", "HSE06-D3(BJ) single point, with a search for lower electronic states, 7 runs (115 to 185 atoms): 262 to 684 s each on 16 vCPUs (Intel Xeon).", "ωB97M-V single point, with a search for lower electronic states, 7 runs (115 to 185 atoms): 611 to 1,885 s each on 16 vCPUs (AMD EPYC, Intel Xeon).", "rev-vdW-DF2 single point of a molecule in the DFT code, with a search for lower electronic states, 2 runs (3 to 17 atoms): 28 to 59 s each on 8 vCPUs (Intel Xeon).", "optB88-vdW single point of a molecule in the DFT code, with a search for lower electronic states, 2 runs (3 to 17 atoms): 30 to 55 s each on 8 vCPUs (Intel Xeon).", "HSE06-D3(BJ) single point of a molecule in the DFT code, with a search for lower electronic states, 2 runs (3 to 17 atoms): 27 to 81 s each on 8 vCPUs (Intel Xeon).", "ωB97M-V single point of a molecule in the DFT code, with a search for lower electronic states, 2 runs (3 to 17 atoms): 93 to 215 s each on 8 vCPUs (Intel Xeon)."]}